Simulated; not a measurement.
{"formula": "BaBeNpN3", "space_group": "P-1", "property": "electric field gradients and quadrupole couplings", "method": {"name": "r²SCAN", "program": "dft", "known_error": "In our tests on 74 crystals, none a known magnet or with a U, 83 quadrupole couplings lay typically 10% from the measured ones, but small ones can be far off, and in four salts with nearly degenerate d orbitals Fe's Mössbauer splittings were mostly 1.6 to 3 times too large."}, "notes": ["The gradients are for atoms at rest. Vzz is the tensor's principal value of largest size. A coupling is the size of eQVzz/h, for the isotope's tabulated quadrupole moment Q (Stone, IAEA, INDC(NDS)-0833, 2021). A site's number counts its element's sites in the structure's order.", "Spin–orbit coupling is left out, which can move the gradients at and beside Np. In our tests it moved some heavy elements' by next to nothing, and Bi's in Bi₂Se₃ by over half.", "The gradients are those of the magnetic state, whose order, uneven filling of the orbitals or slight distortion can give a site a gradient or an asymmetry that the structure's symmetry forbids. Where it makes a site's atoms differ, the largest is given. An NQR line leaves out the hyperfine field of that order, which would split it.", "The remaining notes are on the crystal's structure and ground state.", "A partly filled 5f shell has several states in r²SCAN, and a calculation can end in one that is up to 0.1 eV per atom above the lowest, with another gap and another ranking of the magnetic orders. An order of the 5f electrons can distort a crystal far more here than it really does: in our tests it strained a cubic one by 3.5%.", "The ground state's moments on neptunium are the spins alone, without the orbital moments that spin–orbit coupling brings. The real moments on neptunium, and their order, may be quite different, or they may vanish.", "r²SCAN puts the filled 5f levels of neptunium too high and the empty ones too low, so the real gap may be much wider than r²SCAN's.", "With spin–orbit coupling a gap in r²SCAN is usually too narrow, so it needn't be nearer the real one than the gap without.", "r²SCAN can choose the wrong magnetic order, or give one to a crystal that really has none."], "caution": "Some of these results are doubtful; see the notes after them.", "structure": {"cell": {"a": 3.599, "b": 7.328, "c": 7.66, "alpha": 70.93, "beta": 88.38, "gamma": 88.32}, "sites": [["Ba", "2i", 0.2138, 0.2445, 0.2953], ["Be", "2i", 0.3049, 0.6121, 0.4445], ["Np", "2i", 0.2539, 0.1629, 0.8201], ["N", "2i", 0.2395, 0.8452, 0.3713], ["N", "2i", 0.2565, 0.8699, 0.9544], ["N", "2i", 0.3017, 0.4596, 0.6601]], "relaxed_in": "r²SCAN", "starting_structure": "a calculated one from the Alexandria database"}, "values": {"sites": {"Ba": {"Vzz_1e21_V_per_m2": -15.6, "asymmetry": 0.38, "isotope": "137Ba", "quadrupole_coupling_size_MHz": 89.0, "highest_NQR_line_MHz": 45.5}, "Be": {"Vzz_1e21_V_per_m2": 0.94, "asymmetry": 0.59, "isotope": "9Be", "quadrupole_coupling_size_MHz": 1.2, "highest_NQR_line_MHz": 0.636}, "Np": {"Vzz_1e21_V_per_m2": null}, "N1": {"Vzz_1e21_V_per_m2": 1.25, "asymmetry": 0.83, "Vzz_axis": "at 89° to its shortest bond (to Be)", "isotope": "14N", "quadrupole_coupling_size_MHz": 0.62, "highest_NQR_line_MHz": 0.593}, "N2": {"Vzz_1e21_V_per_m2": 0.54, "asymmetry": 0.61, "Vzz_axis": "at 51° to its shortest bond (to Np)", "isotope": "14N", "quadrupole_coupling_size_MHz": 0.269, "highest_NQR_line_MHz": 0.243}, "N3": {"Vzz_1e21_V_per_m2": -1.81, "asymmetry": 0.96, "Vzz_axis": "at 29° to its shortest bond (to Be)", "isotope": "14N", "quadrupole_coupling_size_MHz": 0.892, "highest_NQR_line_MHz": 0.885}}}, "ground_state": {"method": "r²SCAN", "program": "dft", "energy_above_hull_meV_per_atom": 28, "magnetic_order": "ferromagnetic", "kind_of_order_is_decided_in_this_method": false}, "notes_on_the_results": {"notes": ["In 10²¹ V/m², Vzz comes out as +53.3 (asymmetry 0.42) at Np. That isn't given as a value, since the f shell may be partly filled, and this calculation can't be relied on for which of its orbitals are filled.", "By Löwdin's projections, N1's p orbital along the axis of Vzz holds 1.34 electrons, and the two across it 1.39 each on average; N2's p orbital along the axis of Vzz holds 1.31 electrons, and the two across it 1.31 each on average; N3's p orbital along the axis of Vzz holds 1.36 electrons, and the two across it 1.38 each on average. These counts move charge from anions to cations, so they compare only between sites with like neighbours, and to about 0.03 electron. In our tests an imbalance of under 0.2 electron followed the gradient poorly.", "Where the asymmetry is near 1, Vzz's sign and axis say little.", "The remaining notes are on the crystal's structure and ground state.", "The crystal's relaxation began in space group P2_1/m with 12 atoms in the primitive cell, and didn't keep that symmetry.", "The magnetic order is undecided, since an order that lay near or below parallel spins in rougher runs has no final run on this structure."]}, "run_times": {"this_property": ["r²SCAN single point with electric field gradients, with its SCF unconverged, 2 runs (24 atoms, 288 k-points, spin-polarised): 17 to 20 min each on 16 vCPUs (Intel Xeon).", "r²SCAN single point with electric field gradients (24 atoms, 288 k-points, spin-polarised): 17 min on 32 vCPUs (Intel Xeon).", "r²SCAN single point, with its SCF unconverged (24 atoms, 288 k-points, spin-polarised): 16 min on 16 vCPUs (Intel Xeon).", "r²SCAN single point (24 atoms, 288 k-points, spin-polarised): 13 min on 32 vCPUs (Intel Xeon).", "Together these used 30 vCPU-hours."]}}